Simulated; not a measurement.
{"subject": "2H-WS₂ with As on 1.56% of the S sites (5.7×10²⁰ cm⁻³)", "series": ["Dopants on 1.56% of the S sites of 2H-WS₂ (5.7×10²⁰ cm⁻³)", "As on S in 2H-WS₂"], "host": {"name": "2H-WS₂", "space_group": "P6_3/mmc", "conventional_vectors_ang": {"a": [3.17, 0.0, 0.0], "b": [-1.585, 2.746, 0.0], "c": [0.0, 0.0, 12.494]}, "about": "Its lattice was relaxed beforehand in our DFT code, with r²SCAN+rVV10. It's the bulk layered crystal, and not a monolayer. Where the cell has several layers, only one holds a dopant.", "conduction_edge_at": "0.53 of the way from Γ to K", "valence_edge_at": "Γ"}, "cell": {"about": "One neutral dopant in a periodic cell with the undoped lattice, so the dopants form an ordered array, all of them substitutional, with no pairs, clusters or compensating defects. It doesn't show whether so much can be dissolved, or how much of it would be active in a real sample. In particular, one neutral dopant can't form a negative DX centre by taking another's electron.", "formula": "W32S63As", "nearest_dopants_apart_ang": 12.5, "vectors_ang": [[0.0, 0.0, 12.494], [6.341, 10.983, 0.0], [-6.341, 10.983, 0.0]]}, "structure": {"method": "r²SCAN+rVV10 in VASP 6.6.1 (our patched build), on a k-mesh of 3×3×3, through Γ, with our own optimiser. PBEsol first relaxed 6 starts with no symmetry in a cell of 72 atoms: the dopant on its site, with its neighbours moved out or in, with a bond broken in either of two ways, and shaken. r²SCAN+rVV10 then relaxed the lowest few there, each with the symmetry that it nearly had, and the best once more with no symmetry and a bond stretched. The lowest, and up to three others that might be lower at this concentration, were then relaxed in this cell. A form with less symmetry is taken only if it's lower by about 0.03 eV. In r²SCAN+rVV10, a dopant whose valence differs from the replaced atom's began with a moment, and unless one is given lost it, or was lower without it. A hybrid's own relaxation, which wasn't run, might trap a carrier that this leaves free.", "site": "S site, beside 3 W", "point_group": "3m", "keeps_the_site's_symmetry": true, "dopant's_move_ang": 0.19, "bonds_ang": ["W 2.540", "W 2.540", "W 2.540"], "the_replaced_atom's_bonds_ang": ["W 2.409", "W 2.409", "W 2.409"], "atoms_near_the_dopant_ang": ["As 0.000 0.000 0.000", "W 0.000 1.837 1.754", "W 1.591 -0.918 1.754", "W -1.591 -0.918 1.754", "S -1.586 2.749 0.196", "S 1.587 -2.748 0.196", "S 1.586 2.749 0.196", "S 3.174 0.000 0.196", "S -1.587 -2.748 0.196", "S -3.174 0.000 0.196", "S 0.000 0.000 3.299", "S 0.000 1.831 -2.927", "S 1.585 -0.915 -2.927", "S -1.585 -0.915 -2.927", "W 3.177 1.834 1.756", "W -3.177 1.834 1.756", "W 0.000 -3.668 1.756"]}, "lattice_strain": {"method": "r²SCAN+rVV10 in VASP 6.6.1 (our patched build): the doped cell's stress, less the undoped cell's and corrected for the plane waves' cutoff and the forces left on its atoms, over the host's stiffness. This is the strain that would free the cell, to first order, averaged over the dopant's orientations. It includes the free carriers' own effect. The bands below are at the undoped lattice, and the gap's further change is the undoped host's under this strain, in r²SCAN+rVV10.", "known_error": "Against measured lattices, for 17 dopants in Si, Ge, diamond, GaAs, GaSb and two oxides, the median error in the strain over the dopants' density was 0.25 Å³, or 9%, with every sign right, which passed our check. In those oxides, Nb's in SrTiO₃ was 1% too large, and Sn's in In₂O₃ 37% too small. It has no layered host.", "mean_linear_strain_percent": -0.065, "by_axis_percent": {"across c": 0.18, "along c": -0.554}, "linear_strain_over_the_dopants'_density_ang3": -1.13, "gap's_further_change_eV": -0.031}, "bands": {"method": "Each method is a self-consistent run in VASP 6.6.1 (our patched build) on the structure above, with a Gaussian smearing of 0.08 eV and no spin–orbit coupling. Our own script unfolds its orbitals by projecting them on the host's Bloch states. A doped cell's band edge is where most of the weight of the host's edge state has gone, so the dopant's own states may lie in the gap beyond it. Where the dopant splits degenerate states, an edge or valley is the mean of those that fold onto one k-point of the cell. Changes are from the same cell with no dopant, and an edge's own shift is against the mean potential at the cores of the host's atoms beyond the dopant's neighbours. A share on an atom is that of the weight within all the atoms' spheres. Carriers count as free where over half of their orbital (or 35%, if that gives a whole number of them) lies on the host's few states nearest the edge, or nearly all on its nearest dozen, and the edge itself holds some. Two filled orbitals that share one such state evenly count as one. The plane waves reach 330 eV, with the PAW files As_GW, S_GW and W_sv. The undoped host's Fermi surface for that many carriers comes from fine k-meshes of its primitive cell, in the same method, at 0 K, and gives the rigid bands' values. The unfolded band's shift and slope at one pair of k-points then give the values with the dopant, and those with the same carriers in a uniform background in its place. Those points lie away from the array's Bragg planes, on HSE06's surface for the nearest of 0.5, 1, 2 or 3 carriers in the cell. An ordered array also slows an orbital just by mixing in the host's states that it folds nearby, as a random alloy wouldn't. So the slope is divided by that which the same mixture of up to 14 of the nearest would have in the rigid bands. The Fermi level and the edges keep the array's repulsion between those states, except among nearly level ones, whose mean is taken. The optical mass is ne²/ε₀ωp², with ωp unscreened, so a measured plasma edge lies lower by about √ε∞. It has no enhancement by phonons. None of these functionals has the carriers' dynamical screening, which narrows a real doped crystal's gap, and only the hybrid has part of their exchange. The array folds host states near the valence edge onto each other, and the dopant's self-consistent potential mixes them. The scattering potential is the root-mean-square matrix element between those that first become nearly level, about 0.52 eV from the edge and 0.57 Å⁻¹ apart, times the cell's volume. Where a second band is nearly level at the same wavevector, the mean includes the element with it too, which may be zero by symmetry. In the Born approximation the rate of scattering between them goes as its square. It isn't a mobility, and says nothing of scattering between other states. It's left out where the dopant mixes them strongly with further levels.", "known_error": "The masses missed our check against measured plasma energies: for 10 pairs of host and dopant, HSE06's median error was 32%, and the meta-GGAs' 19 to 34%. In HSE06, Mo in In₂O₃ got no mass, and counts as a miss. P in Ge was within 1%, Sn in In₂O₃ about 10% too light, C in GaAs 45% too heavy, and Nb in SrTiO₃ 65% too light. Two labs' masses for Al in ZnO themselves differ by a factor of 1.8. The rise of the absorption edge, or of the Fermi level over the valence edge, missed our check: for 10 donors in oxides and GaN, HSE06's was always above the measured one, by a median of 0.24 eV, or 82%, and the meta-GGAs' by 0.23 to 0.29 eV. It had the right order in 39 of the 41 pairs of one lab's samples that differ by over 0.05 eV. The gap's narrowing by carriers missed our check: for Si in β-Ga₂O₃ and Zn in GaAs, HSE06 gave only about 12% of that inferred from measurements, and the meta-GGAs about 5%. In our tests on F in ZnO and Al in Si, a cutoff of 620 eV with finer grids moved the meta-GGAs' change of gap, Fermi level and mass by at most 1%. For Al in 54 atoms of Si, a finer k-mesh moved HSE06's by 3%, 1% and under 1%. The array's shape matters. For 147 dopants in two shapes of cell, scaled to one concentration, r²SCAN's change of gap differed by a median of 0.012 eV (28% of it), and for one in ten by over 0.04 eV, or more than its own size. Between two shapes of cell, for 120 donors and acceptors in r²SCAN, the dopant's effect on the Fermi level differed by a median of 0.006 eV (2% of its depth), and for one in ten by over 0.04 eV (9%). Its effect on the mass differed by under 4% of the mass for nine in ten. ", "HSE06, a screened hybrid": {"k_mesh": "2×2×2, shifted off Γ", "spin": "It was run without spin.", "outcome": "Each dopant gives 1 free hole to the host's valence band, or 5.7×10²⁰ cm⁻³.", "undoped_gap_eV": 1.576, "gap_change_eV": -0.098, "conduction_edge": {"shift_eV": 0.018, "weight_kept_percent": 98, "on_the_dopant_percent": 0.3}, "valence_edge": {"shift_eV": 0.116, "weight_kept_percent": 97, "on_the_dopant_percent": 1.6}, "next_valleys": [{"band": "conduction", "at": "0.25 of the way from K to H", "from_the_edge_when_undoped_eV": 0.119, "change_eV": 0.013}], "free_holes": {"with_the_dopant": {"fermi_level_below_the_valence_edge_eV": 0.364, "fermi_level_below_the_conduction_edge_eV": 1.841, "optical_mass_in_electron_masses": 0.697, "unscreened_plasma_energy_eV": 1.07}, "undoped_in_a_uniform_background": {"gap_change_eV": -0.045, "fermi_level_below_the_valence_edge_eV": 0.395, "optical_mass_in_electron_masses": 0.672, "unscreened_plasma_energy_eV": 1.09}, "undoped_with_rigid_bands": {"fermi_level_below_the_valence_edge_eV": 0.382, "optical_mass_in_electron_masses": 0.692, "optical_mass_by_axis": {"across c": 0.658, "along c": 0.772}, "unscreened_plasma_energy_eV": 1.07, "states_at_the_fermi_level_per_eV_cm3": 2.5e+21}}, "band_at_the_fermi_surface": {"slope_over_the_undoped_band's": 0.99, "with_only_the_seven_nearest_put_down_to_the_array": 0.97, "with_the_array's_own_slowing": 0.88, "weight_kept_percent": 87, "on_the_dopant_percent": 3.2, "mostly_in_its_shell": "p", "on_the_replaced_atom_when_undoped_percent": 0.5}, "scattering_potential_for_holes_eV_ang3": 80.0}, "r²SCAN, a meta-GGA": {"k_mesh": "4×4×4, shifted off Γ", "spin": "It was run without spin.", "outcome": "Each dopant gives 1 free hole to the host's valence band, or 5.7×10²⁰ cm⁻³.", "undoped_gap_eV": 1.149, "gap_change_eV": -0.042, "conduction_edge": {"shift_eV": 0.017, "weight_kept_percent": 98, "on_the_dopant_percent": 0.2}, "valence_edge": {"shift_eV": 0.059, "weight_kept_percent": 98, "on_the_dopant_percent": 1.5}, "next_valleys": [{"band": "conduction", "at": "0.25 of the way from K to H", "from_the_edge_when_undoped_eV": 0.168, "change_eV": 0.01}], "free_holes": {"with_the_dopant": {"fermi_level_below_the_valence_edge_eV": 0.33, "fermi_level_below_the_conduction_edge_eV": 1.438, "optical_mass_in_electron_masses": 0.775, "unscreened_plasma_energy_eV": 1.01}, "undoped_in_a_uniform_background": {"gap_change_eV": 0.007, "fermi_level_below_the_valence_edge_eV": 0.356, "optical_mass_in_electron_masses": 0.743, "unscreened_plasma_energy_eV": 1.03}, "undoped_with_rigid_bands": {"fermi_level_below_the_valence_edge_eV": 0.357, "optical_mass_in_electron_masses": 0.741, "optical_mass_by_axis": {"across c": 0.703, "along c": 0.83}, "unscreened_plasma_energy_eV": 1.03, "states_at_the_fermi_level_per_eV_cm3": 2.6e+21}, "rigid_bands'_change_with_spin_orbit_coupling": {"fermi_level's_depth_eV": -0.001, "optical_mass_percent": 1}}, "band_at_the_fermi_surface": {"slope_over_the_undoped_band's": 0.96, "with_only_the_seven_nearest_put_down_to_the_array": 0.94, "with_the_array's_own_slowing": 0.86, "weight_kept_percent": 88, "on_the_dopant_percent": 3.0, "mostly_in_its_shell": "p", "on_the_replaced_atom_when_undoped_percent": 0.5}, "scattering_potential_for_holes_eV_ang3": 60.0}, "TASK, a meta-GGA made for band gaps": {"k_mesh": "4×4×4, shifted off Γ", "spin": "It was run without spin.", "outcome": "Each dopant gives 1 free hole to the host's valence band, or 5.7×10²⁰ cm⁻³.", "undoped_gap_eV": 1.374, "gap_change_eV": -0.054, "conduction_edge": {"shift_eV": 0.014, "weight_kept_percent": 97, "on_the_dopant_percent": 0.2}, "valence_edge": {"shift_eV": 0.068, "weight_kept_percent": 97, "on_the_dopant_percent": 1.5}, "next_valleys": [{"band": "conduction", "at": "0.25 of the way from K to H", "from_the_edge_when_undoped_eV": 0.022, "change_eV": 0.018}], "free_holes": {"with_the_dopant": {"fermi_level_below_the_valence_edge_eV": 0.343, "fermi_level_below_the_conduction_edge_eV": 1.663, "optical_mass_in_electron_masses": 0.741, "unscreened_plasma_energy_eV": 1.03}, "undoped_in_a_uniform_background": {"gap_change_eV": 0.004, "fermi_level_below_the_valence_edge_eV": 0.371, "optical_mass_in_electron_masses": 0.717, "unscreened_plasma_energy_eV": 1.05}, "undoped_with_rigid_bands": {"fermi_level_below_the_valence_edge_eV": 0.371, "optical_mass_in_electron_masses": 0.717, "optical_mass_by_axis": {"across c": 0.675}, "unscreened_plasma_energy_eV": 1.05, "states_at_the_fermi_level_per_eV_cm3": 2.5e+21}}, "band_at_the_fermi_surface": {"slope_over_the_undoped_band's": 0.97, "with_only_the_seven_nearest_put_down_to_the_array": 0.95, "with_the_array's_own_slowing": 0.86, "weight_kept_percent": 88, "on_the_dopant_percent": 2.8, "mostly_in_its_shell": "p", "on_the_replaced_atom_when_undoped_percent": 0.5}, "scattering_potential_for_holes_eV_ang3": 62.0}, "LAK, a meta-GGA made for gaps and bonding": {"k_mesh": "4×4×4, shifted off Γ", "spin": "It was run without spin.", "outcome": "Each dopant gives 1 free hole to the host's valence band, or 5.7×10²⁰ cm⁻³.", "undoped_gap_eV": 1.193, "gap_change_eV": -0.046, "conduction_edge": {"shift_eV": 0.019, "weight_kept_percent": 98, "on_the_dopant_percent": 0.2}, "valence_edge": {"shift_eV": 0.065, "weight_kept_percent": 98, "on_the_dopant_percent": 1.5}, "next_valleys": [{"band": "conduction", "at": "0.25 of the way from K to H", "from_the_edge_when_undoped_eV": 0.163, "change_eV": 0.013}], "free_holes": {"with_the_dopant": {"fermi_level_below_the_valence_edge_eV": 0.341, "fermi_level_below_the_conduction_edge_eV": 1.488, "optical_mass_in_electron_masses": 0.748, "unscreened_plasma_energy_eV": 1.03}, "undoped_in_a_uniform_background": {"gap_change_eV": 0.003, "fermi_level_below_the_valence_edge_eV": 0.368, "optical_mass_in_electron_masses": 0.721, "unscreened_plasma_energy_eV": 1.05}, "undoped_with_rigid_bands": {"fermi_level_below_the_valence_edge_eV": 0.368, "optical_mass_in_electron_masses": 0.72, "optical_mass_by_axis": {"across c": 0.689, "along c": 0.792}, "unscreened_plasma_energy_eV": 1.05, "states_at_the_fermi_level_per_eV_cm3": 2.6e+21}}, "band_at_the_fermi_surface": {"slope_over_the_undoped_band's": 0.96, "with_only_the_seven_nearest_put_down_to_the_array": 0.95, "with_the_array's_own_slowing": 0.87, "weight_kept_percent": 88, "on_the_dopant_percent": 2.8, "mostly_in_its_shell": "p", "on_the_replaced_atom_when_undoped_percent": 0.5}, "scattering_potential_for_holes_eV_ang3": 60.0}}, "run_times": ["PBEsol relaxation of a doped cell in VASP, 6 runs (72 atoms): 388 to 977 s each on 8 vCPUs (AMD EPYC).", "r²SCAN+rVV10 relaxation of a doped cell in VASP, 4 runs (72 to 96 atoms): 1,073 to 3,534 s each on 32 vCPUs (AMD EPYC, Intel Xeon).", "r²SCAN bands of the doped cell in VASP (96 atoms): 1,517 s on 32 vCPUs (AMD EPYC).", "r²SCAN+rVV10 stress of the doped cell in VASP (96 atoms): 1,854 s on 32 vCPUs (AMD EPYC).", "r²SCAN+rVV10 stress of the undoped cell in VASP (96 atoms): 2,133 s on 32 vCPUs (AMD EPYC).", "r²SCAN bands of the undoped cell in VASP (96 atoms): 1,157 s on 32 vCPUs (Intel Xeon).", "r²SCAN bands of the undoped cell with carriers in a uniform background in VASP (96 atoms): 1,119 s on 32 vCPUs (AMD EPYC).", "TASK bands of the doped cell in VASP (96 atoms): 1,817 s on 32 vCPUs (AMD EPYC).", "TASK bands of the undoped cell in VASP (96 atoms): 882 s on 32 vCPUs (AMD EPYC).", "TASK bands of the undoped cell with carriers in a uniform background in VASP (96 atoms): 948 s on 32 vCPUs (AMD EPYC).", "LAK bands of the doped cell in VASP (96 atoms): 1,187 s on 32 vCPUs (Intel Xeon).", "LAK bands of the undoped cell in VASP (96 atoms): 784 s on 32 vCPUs (Intel Xeon).", "LAK bands of the undoped cell with carriers in a uniform background in VASP (96 atoms): 858 s on 32 vCPUs (AMD EPYC).", "HSE06 bands of the doped cell in VASP (96 atoms): 14,483 s on 32 vCPUs (AMD EPYC).", "HSE06 bands of the undoped cell in VASP (96 atoms): 10,713 s on 32 vCPUs (Intel Xeon).", "HSE06 bands of the undoped cell with carriers in a uniform background in VASP (96 atoms): 14,521 s on 32 vCPUs (Intel Xeon)."]}